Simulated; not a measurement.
{"formula": "C9H5CrNO4", "space_group": "P2_1/c", "property": "point defect", "of": {"defect": "Cr vacancy"}, "method": {"name": "r²SCAN+rVV10 supercell at one k-point, searched from several starting structures in PBEsol, corrected for its size, and set against HSE06's band edges", "program": "VASP 6.6.1, with our DFT code for the band edges and the permittivity, and pydefect 0.10.1 for the correction"}, "notes": ["Charges from +2 to −2 were calculated, in a supercell of 160 atoms whose images lie 11.8 Å apart. There, at one mean-value k-point, away from Γ, VASP relaxed 15 defect structures with PBEsol, and then, with r²SCAN+rVV10, the best at each charge that the defect held. A relaxation stops, often at its first step in the second functional, once it is predicted to gain under 4 meV more in the first or 8 meV in the second, and that gain is counted. One that runs out of steps may have up to 50 meV left. The size correction (after Kumagai and Oba) uses a static permittivity of 3.4 to 5.1 by axis.", "Only the nearest neighbours are listed, so longer bonds may be left out."], "caution": "Some of these results are doubtful; see the notes after them.", "structure": {"cell": {"a": 8.034, "b": 8.649, "c": 12.199, "beta": 91.98}, "sites": [["N", "4e", 0.229, 0.0442, 0.4038], ["H", "4e", 0.0557, 0.6007, 0.828], ["H", "4e", 0.1303, 0.6673, 0.5582], ["H", "4e", 0.1807, 0.5813, 0.1518], ["H", "4e", 0.1619, 0.1018, 1.0066], ["H", "4e", 0.4654, 0.1627, 0.9863], ["Cr", "4e", 0.4415, 0.5935, 0.8856], ["C", "4e", 0.0283, 0.7469, 0.5693], ["C", "4e", 0.0574, 0.6123, 0.1215], ["C", "4e", 0.074, 0.0108, 0.367], ["C", "4e", 0.1318, 0.2107, 0.9672], ["C", "4e", 0.2584, 0.1826, 0.4509], ["C", "4e", 0.3331, 0.7257, 0.3613], ["C", "4e", 0.3653, 0.1656, 0.6706], ["C", "4e", 0.3974, 0.5524, 0.7389], ["C", "4e", 0.4325, 0.2154, 0.48], ["O", "4e", 0.2458, 0.211, 0.7103], ["O", "4e", 0.2647, 0.6081, 0.3498], ["O", "4e", 0.3665, 0.5343, 0.6466], ["O", "4e", 0.4533, 0.6182, 0.0543]], "relaxed_in": "r²SCAN+rVV10", "starting_structure": "a measured one from the Crystallography Open Database"}, "values": {"stable_charges": null, "transition_levels": null, "formation_energy_with_fermi_level_at_valence_band_top_eV": null, "formation_energy_with_fermi_level_in_mid_gap_eV": null}, "ground_state": {"method": "r²SCAN+rVV10", "program": "our DFT code", "energy_above_hull_meV_per_atom": 393, "magnetic_order": "none"}, "notes_on_the_results": {"notes": ["The band edges are HSE06's, by our DFT code, 2.7 eV apart. Aligned by the mean electrostatic potential, HSE06's valence-band top lies 0.54 eV below r²SCAN+rVV10's, and its conduction-band bottom 0.43 eV above r²SCAN+rVV10's, whose gap is 1.73 eV with the supercell's settings. Unless it is said below, a deep level stays put while those edges move, so its depth changes by that edge's shift.", "The defect's levels aren't settled, since at a charge of +2 a run didn't finish or didn't settle.", "The study goes on without counting those runs of the defect, so none of the numbers below is settled. As the Fermi level rises through the gap, the defect's charge goes from +1 to 0, then −1. (+1/0) lies 0.52 eV above the valence-band top and 2.17 eV below the conduction-band bottom. (0/−1) lies 2.17 eV above the valence-band top and 0.52 eV below the conduction-band bottom.", "At a charge of 0, one O atom nearby moves 2.0 Å, and then has 1 C at 1.21 Å, while one other O atom moves 1.6 Å, and 4 atoms have between them formed 2 C–C bonds of 1.37 to 1.44 Å and 1 C–N bond of 1.51 Å. At a charge of −1, with one unpaired electron and 74% of the atoms' spin on one Cr, one N, three C and one O, one O atom nearby moves 2.3 Å, and then has 1 C at 1.22 Å, while one other O atom moves 1.3 Å, and 4 atoms have between them formed 2 C–C bonds of 1.37 to 1.45 Å and 1 C–N bond of 1.46 Å. At a charge of +1, with one unpaired electron and 48% of the atoms' spin on one O and one Cr, one C atom nearby moves 1.7 Å, and then has 1 O at 1.28 Å and 2 C at 1.39 to 1.45 Å, and 4 atoms have between them formed 2 C–C bonds of 1.39 to 1.45 Å and 1 C–N bond of 1.50 Å.", "Formation energy, not settled: 1.41 eV with the Fermi level in mid-gap (0.89 eV at the valence-band top and 0.89 eV at the conduction-band bottom), with a chemical potential, counted from the element at 0 K, of −2.75 eV for Cr, in equilibrium with elemental C, solid CrO(OH) from the Materials Project, solid NH₄CH₂O₂N from the Materials Project, solid NH₄HCO₃ from the Materials Project and solid (NH₄)₄(CO₃)(HCO₃)₂·H₂O from the Materials Project. By these energies the crystal can't form from H₂, N₂ and O₂ at 1000 K and 1 bar (−0.71 eV for H, −1.03 eV for N and −1.10 eV for O), so, of the growths that its competing phases allow, the one that needs the least of those gases is taken, whether or not it is the best. These energies put the crystal 393 meV per atom above its competing phases of other formulas, so it is taken as level with them, which narrows the chemical potentials' range or fixes them.", "At a charge of +1 the defect can capture an electron from the conduction-band bottom, which frees 2.17 eV. Its luminescence isn't settled, since its levels aren't, so these numbers are only for information. The atoms then move, by 3.7 amu^½ Å in mass-weighted distance, and give 0.24 eV to phonons, so the emission peaks at 1.93 eV. Of that relaxation, 0.07 eV is the correction for the cell's size, mostly for the ions' polarisation beyond it. The motion and its forces are only those within the cell. By the forces that set off that motion, the phonons' mean energy is 129 meV, and so the Huang–Rhys factor is 1.9. That makes the band 0.42 eV wide at half its height in the cold, and 0.42 eV at 300 K. The two states' parabolas cross 3.8 eV up, which is the classical barrier to capture without light. Any error in HSE06's gap passes into these energies.", "At a charge of +2 at least one starting structure didn't settle, or rearranged the whole cell, and is left out.", "The remaining notes are on the crystal's structure and ground state.", "Its volume ends 8% smaller than in the measured structure from which it began. The calculation leaves out thermal and zero-point expansion.", "In our tests on crystals of molecules, so narrow a gap in r²SCAN+rVV10 was typically 25 to 40% narrower than HSE06's."], "on_the_method": {"known_error": "This sort of defect wasn't checked systematically, but donors' levels deeper than 0.1 eV were 0.4 eV from measured ones on average, and anion vacancies' 0.6 eV; formation energies were 0.5 eV off for Schottky and Frenkel pairs, nearly all in halides, and a like calculation of neutral oxygen vacancies was 0.8 eV off."}}, "run_times": {"this_property": ["Our DFT code, r²SCAN single point, 2 runs (80 atoms): 8 s (12 k-points) and 38 s (60 k-points) on 16 vCPUs.", "Our DFT code, r²SCAN single point with band energies, 3 runs (80 atoms): from 21 s (12 k-points, bands at 29 k-points) to 40 s (12 k-points, bands at 81 k-points) on 16 vCPUs, summing to 89 s.", "Our DFT code, HSE06 single point with band energies (80 atoms, 12 k-points, bands at 1 k-point): 5.1 min on 32 vCPUs (Intel Xeon).", "Our DFT code, r²SCAN DFPT Γ-point phonons, permittivity and Born charges with their ground state (80 atoms, 24 k-points, further k-points of its own for the field's response): 14 min on 16 vCPUs (Intel Xeon).", "pydefect, finite-size charge corrections, 18 runs: 2 to 3 s each on 4 vCPUs, summing to 39 s.", "Its runs, timed or not, include those on the perfect crystal, and any on an element, but not those behind its hull of competing phases."]}}